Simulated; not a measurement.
{"film": "amorphous In–Ga–Zn oxide (In:Ga:Zn = 2:1:2)", "defect": "one added H", "method": "Plane-wave PAW DFT in VASP 6.6.1, with the potentials In_d, Ga_d_GW, Zn, O and H, at 450 eV, in a periodic amorphous cell of about 72 metal atoms, made self-consistent at the one k-point (¼, ¼, ¼). Each run begins with a rough one in PBEsol, which in a charged cell gives a BRMIX warning, as it starts from neutral atoms. Every run is a single point at a structure that r²SCAN relaxed in our DFT code, in a cell that a learned potential had quenched. A defect's structure is a minimum from a search about one site. It needn't be the lowest there, nor its charge the stable one. The cell has one defect for about 100 O, and a uniform background cancels any charge. Its O are matched to the perfect film's by the least movement, which also names any vacant site, and a distance from the defect is from the nearest of that site and its H. r²SCAN and LAK are meta-GGAs, and HSE06 is a screened hybrid. A quadrupole coupling, as NMR sees it, is C_Q = eQV_zz/h, where V_zz is the largest principal value in size of the electric field gradient at the nucleus, with the atoms at rest and no spin. η is that tensor's asymmetry, from 0 to 1, and near 1 the sign of C_Q means little. Q is 2.85783 for ²H, −25.58 for ¹⁷O, 772 for ¹¹⁵In, 107 for ⁷¹Ga and 122 for ⁶⁷Zn, in mb (Pyykkö, Mol. Phys. 116, 1328, 2018), the last good to 8%. The cores are frozen, so their polarisation is left out. The atoms described are any H, any hydroxyl's O, the nearest metal to any H on metal and, where electrons are trapped, the nearby metal or pair of metals whose spheres gain most s electrons in r²SCAN. Beside an H, those must also match the metals that hold the electrons in our DFT code. If that leaves no O or no metal, the most changed one is added, which is that within 4 Å whose 1s level the defect moves most, up or down. In, Ga and Zn count as bonded to O within 2.65, 2.35 and 2.5 Å, and to H within 2.45, 2.2 and 2.25, and H to O within 1.3.", "film's_making": "The film is modelled by 7 cubic, periodic and stoichiometric cells of 161 atoms, with no surface and no hydrogen of their own. A learned potential cooled each from a melt, at 10 K/ps from 1,900 to 700 K, at no pressure. 1 more of this film's cells was dropped for beginning to crystallise. r²SCAN relaxed the cells to zero pressure, though a cube keeps a shear stress of about 1 GPa, and aged them: it put a vacancy (neutral, and +2) or a proton at each O, or a hydride beside each metal atom, relaxed, undid that and relaxed again, and kept any form that was over 0.04 eV lower with no O–O or metal–metal bond. A wider search can still find lower ones. A sputtered or ALD film isn't made so, and its structure may differ.", "known_errors": "Against PySCF's r²SCAN with all electrons in 11 small molecules, the gradients at In, Ga and Zn were on average 10 to 12% too small with the usual potentials, and 2 to 4% with semicore ones, which free the next s and p shells. With either they were about 4% too small at O, and 3% too large at H. In four cells of amorphous InGaZnO₄, semicore potentials raised In's by 10%, Ga's by 9% and Zn's by 4%. No value here is corrected for that. In five defects' cells with the usual potentials, a cutoff of 600 eV or four k-points moved an element's in r²SCAN by under 1% on average. No larger cell was tried, and no second code has repeated a film.", "lab_check": "Against seven measured couplings of Zn, Ga and O in crystalline oxides and hydroxides, r²SCAN's median miss was 20%, which misses our bar of 15%, LAK's 20% and HSE06's 18%. r²SCAN's were 20 to 26% too small at three Ga, 43% at the one Zn, and up to 17% too large at three O. With semicore potentials, which we tried afterwards, its median miss was 18%. We found none at In or H, or in a film.", "series": "Quadrupole couplings: added H atoms in amorphous In–Ga–Zn oxide (In:Ga:Zn = 2:1:2)", "cell": {"name": "cell 3, site 140", "atoms_with_no_defect": "In28 Ga14 Zn28 O91", "side_Å": 12.62, "film's_density_g/cm³": 6.03}, "charge": "−1", "hydrogen_is": "H on metal", "atoms_within_4_Å_of_the_defect_or_described_below,_by_their_numbers_in_this_cell,_xyz_in_Å": "H 161: 0.00 0.00 0.00; Zn 47: 0.78 0.19 1.31; Zn 42: 1.06 -0.52 -1.54; Zn 50: -1.24 1.59 -1.05; O 153: 0.18 -2.23 -1.06; O 85: 0.29 1.10 -2.24; O 144: -2.28 -0.07 -1.21; In 7: -1.72 -2.03 -0.20; O 93: -0.74 0.71 2.60; O 92: -0.83 -2.14 1.77; O 106: 2.80 -0.55 -0.51; O 123: -0.63 2.85 0.35; O 146: 2.11 1.82 1.03; Zn 61: 1.73 -2.78 0.08; Ga 37: -1.21 2.38 2.04; O 140: 1.73 -0.32 2.92; Zn 46: -1.81 -1.00 2.95; Ga 39: 3.48 1.22 -0.10; Zn 44: 1.27 3.59 0.32; Zn 59: -2.13 0.16 -3.19; O 88: -3.53 -1.55 0.76; Zn 68: 1.80 2.20 -2.72; O 159: 1.48 -1.46 -3.38", "about_this_form": ["This form came from a search for H on metal, which usually isn't the lowest at this charge: in r²SCAN a hydroxyl beside a metal–metal bond is often lower.", "The film doesn't go back once this defect is undone, so its changes include a lasting rearrangement."], "nuclei": [{"nucleus": "²H of atom 161", "is": "an H on metal", "neighbours_(and_how_many_O_each_metal_has)": "Zn at 1.54 Å (3 O), Zn at 1.94 Å (4 O); nearest O at 2.48 and 2.51 Å", "C_Q_MHz": {"r²SCAN": 0.07, "LAK": 0.072, "HSE06": 0.07}, "η": {"r²SCAN": 0.21, "LAK": 0.21, "HSE06": 0.24}}, {"nucleus": "¹⁷O of atom 153", "is": "the most changed O within 4 Å", "neighbours_(and_how_many_O_each_metal_has)": "Zn at 1.98 Å (4 O), Zn at 2.00 Å (4 O), In at 2.09 Å (5 O), Zn at 2.16 Å (5 O)", "from_the_defect_Å": 2.48, "in_the_perfect_film": "Zn at 1.95 Å (4 O), Zn at 1.95 Å (4 O), Zn at 1.99 Å (4 O), In at 2.20 Å (5 O)", "moved_from_there_Å": 1.06, "in_the_perfect_film_in_r²SCAN": {"C_Q_MHz": 1.87, "η": 0.94}, "C_Q_MHz": {"r²SCAN": 3.36, "LAK": 3.24, "HSE06": 3.43}, "η": {"r²SCAN": 0.96, "LAK": 0.96, "HSE06": 0.98}}, {"nucleus": "⁶⁷Zn of atom 47", "is": "the nearest metal to an H on metal", "neighbours": "O at 1.94, 2.06 and 2.12 Å; H at 1.54 Å; nearest metal Zn at 2.95 Å", "from_the_defect_Å": 1.54, "in_the_perfect_film": "O at 1.93, 1.95, 2.00 and 2.08 Å; nearest metal Zn at 2.89 Å", "moved_from_there_Å": 0.92, "in_the_perfect_film_in_r²SCAN": {"C_Q_MHz": -25.5, "η": 0.9}, "C_Q_MHz": {"r²SCAN": -37.5, "LAK": -38.1, "HSE06": -39.5}, "η": {"r²SCAN": 0.55, "LAK": 0.55, "HSE06": 0.52}}], "other_atoms_within_4_Å": {"columns": "the atom (and its neighbours), its distance from the defect in Å, C_Q in MHz in the perfect film in r²SCAN, the same here in r²SCAN, LAK and HSE06, and η here in r²SCAN", "rows": ["Zn 42 (4 O and 1 H, was 4 O) 1.94 -17.7 -18.1 -18.3 -19.0 0.40", "Zn 50 (4 O) 2.27 26.4 24.7 25.2 25.1 0.48", "O 85 (Zn3) 2.51 3.65 3.63 3.46 3.73 0.85", "O 144 (InZn3) 2.58 -3.55 -2.96 -2.78 -3.13 0.52", "In 7 (5 O) 2.67 -165 -308 -306 -327 0.62", "O 93 (InGaZn2) 2.79 -2.51 -2.86 -2.72 -2.97 0.65", "O 92 (In2Zn, was In2Zn2) 2.90 2.37 3.44 3.24 3.62 0.44", "O 106 (Ga2Zn) 2.90 3.78 3.90 3.69 4.06 0.38", "O 123 (GaZn3) 2.94 -2.71 -2.72 -2.66 -2.81 0.71", "O 146 (InGaZn2, was InGaZn) 2.96 4.62 2.68 2.57 2.81 0.71", "Zn 61 (4 O) 3.27 10.7 17.0 17.5 17.3 0.35", "Ga 37 (4 O) 3.36 -11.2 -8.6 -8.6 -9.0 0.92", "O 140 (In2Zn2) 3.41 -1.45 -1.53 -1.44 -1.55 0.42", "Zn 46 (4 O) 3.60 -25.9 -22.5 -22.8 -23.4 0.72", "Ga 39 (5 O) 3.69 -11.0 -11.6 -11.7 -12.1 0.63", "Zn 44 (5 O) 3.82 17.6 -17.7 -18.0 -18.1 0.64", "Zn 59 (4 O) 3.84 27.6 28.6 29.2 28.9 0.17", "O 88 (In2Zn) 3.93 4.63 4.52 4.19 4.78 0.91", "Zn 68 (4 O) 3.93 -9.2 -10.7 -10.9 -11.1 0.64", "O 159 (InZn3) 3.97 1.47 2.35 2.20 2.51 0.61"]}, "run_times": ["r²SCAN ground state, with core levels and field gradients, in VASP, 2 runs (161 to 162 atoms): 419 to 564 s each on 16 vCPUs (AMD EPYC).", "LAK ground state, with core levels and field gradients, in VASP (162 atoms): 709 s on 16 vCPUs (AMD EPYC).", "HSE06 ground state, with core levels and field gradients, in VASP (162 atoms): 1,752 s on 16 vCPUs (Intel Xeon)."]}